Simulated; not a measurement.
{"formula": "W2MoTe6", "space_group": "P-6m2", "property": "effective masses", "method": {"name": "r²SCAN+rVV10 without spin–orbit coupling or phonons, as the bare bands' conductivity masses, averaged over each edge's carriers at 300 K", "program": "The DFT code and BoltzTraP2 26.3.1", "known_error": "In our tests against HSE06 with spin–orbit coupling, r²SCAN's mean masses were 8% off for the electrons of 12 semiconductors and 13% off for the holes of nine, which were mostly too light."}, "notes": ["A carrier's mass is the harmonic mean over directions.", "The distance to the next band is the least at one k-point, among the states within 0.1 eV of the edge.", "Spin–orbit coupling on its heavy atoms can change the masses markedly.", "Coordinates of k are in the reciprocal axes of the conventional cell.", "The remaining notes are on the crystal's structure and ground state.", "Without spin–orbit coupling, a narrow gap in r²SCAN+rVV10 of a compound of Sb, Te, Hg or Tl can be too wide as well as too narrow.", "With spin–orbit coupling a gap in r²SCAN+rVV10 is usually too narrow, so it needn't be nearer the real one than the gap without."], "structure": {"cell": {"a": 3.539, "c": 22.045}, "sites": [["W", "2g", 0, 0, 0.3221], ["Mo", "1c", "1/3", "2/3", 0], ["Te", "2g", 0, 0, 0.0815], ["Te", "2h", "1/3", "2/3", 0.2404], ["Te", "2h", "1/3", "2/3", 0.4037]], "relaxed_in": "r²SCAN+rVV10", "starting_structure": "a calculated one from the Alexandria database"}, "values": {"electron_mass_mₑ": 0.71, "electron_masses_by_direction_mₑ": {"in the ab plane": 0.56, "along c": 1.5}, "electron_density_of_states_mass_mₑ": 2.5, "effective_density_of_conduction_states_at_300_K_per_cm3": 1e+20, "conduction_bottom_at": "near k = (0.2, 0.2, 0)", "distance_to_the_next_conduction_band_eV": 0.16, "hole_mass_mₑ": 0.74, "hole_masses_by_direction_mₑ": {"in the ab plane": 0.54, "along c": 2.5}, "hole_density_of_states_mass_mₑ": 1.3, "effective_density_of_valence_states_at_300_K_per_cm3": 3.7e+19, "valence_top_at": "H", "distance_to_the_next_valence_band_eV": 0.0}, "ground_state": {"method": "r²SCAN+rVV10", "program": "dft", "energy_above_hull_meV_per_atom": 32, "magnetic_order": "none"}, "run_times": {"this_property": ["r²SCAN+rVV10 single point with band energies, 2 runs (9 atoms, 49 k-points): 10 s (bands at 1 k-point) and 24 s (bands at 38 k-points) on 4 vCPUs (AMD EPYC).", "r²SCAN+rVV10 single point with band energies, 4 runs (9 atoms, 49 k-points): from 18 s (bands at 144 k-points) to 28 s (bands at 320 k-points) on 16 vCPUs (AMD EPYC), summing to 96 s.", "BoltzTraP2, band interpolation and Boltzmann transport (9 atoms, 6 bands, 339 irreducible k-points): 5 s on 4 vCPUs (AMD EPYC).", "Together these used 28 vCPU-minutes."]}}